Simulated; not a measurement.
{"defect": "a dangling bond on Si, backed by two N and one O", "passivant": "Al in place of the Si", "place": "1.9 Å into the amorphous Si₄O₅N₂ from interface 1, Si(001) under Si₄O₅N₂", "stack": "Si₄O₅N₂ on Si(001)", "series": ["one dangling bond's passivants (at H150, a dangling bond on Si, backed by two N and one O) in a stack of Si₄O₅N₂ on Si(001), by the passivant", "Al in place of the Si on the dangling bonds in a stack of Si₄O₅N₂ on Si(001)"], "model": "The clean cell has 236 atoms and is 11.5 × 11.5 Å in the plane. It repeats 18 Å of Si and 11 Å of amorphous Si₄O₅N₂, with no vacuum. In the plane the Si has r²SCAN's lattice constant (a = 5.444 Å). The film is one small, fully bonded network of about 2.4 g/cm³, which stands in for the glass. The channel's atoms with one, two and three bonds to O or N number 4, 4 and 1 at interface 1, and 4, 5 and 3 at interface 2. The cell is one of 48 networks that were annealed by switching bonds under a model of springs, with six H atoms on chosen sorts of site. The learned potential PET-MAD relaxed the lowest, and r²SCAN chose among eight for a low energy, a clean gap, a small field in the channel and a usual density. The cell was aged until 47 anneals and pushes with PET-MAD proposed nothing that r²SCAN put 0.01 eV lower. r²SCAN then relaxed its atoms and its period. A real interface has many local structures, and this is only one.", "method": "Plane-wave PAW DFT in our DFT code, with waves that fade out about a cutoff of 510 eV and end at 561, the one k-point (¼, ¼, ¼) and 0.01 eV of Gaussian smearing. The meta-GGA r²SCAN and the screened hybrid HSE06 each relaxed all the atoms, at a fixed lattice. The learned potential PET-MAD, which knows no charge, relaxed 12 starts of the bare defect and 16 with the passivant, and proposed their forms. Rough neutral single points, and then the relaxed states' orbitals, suggested which charges could be stable with the Fermi level between about -1.6 and 2.7 eV on HSE06's scale below. No charge past ±4 was tried, nor past ±2 in a cell that differs from the clean one only by an O atom or an added H. r²SCAN relaxed the likeliest forms, and any that were built by rule, with the charge +1, 0 or −1 when bare and 0 or −1 with the passivant. HSE06 relaxed the lowest of them, and further starts. Each charge's lowest state was then solved again with a free spin and a search for lower electronic states. A charge counts only if it stays at the defect, and its periodic images are removed by this study's own solution of Komsa and Pasquarello's model for layered dielectrics. The single points are only of the charges that HSE06 holds. So small a cell can't show a shallow level. A layer's band edges are calculated apart, in the same functional on a k-mesh, and lined up by the potential at its inner atoms. They are the bulk material's, and lack a thin layer's confinement, though a monolayer's are those of the lone sheet. A crystal's have r²SCAN's shift from spin–orbit coupling, which nothing else has, and a glass's lie in the tails of its bands. No energy has vibrations or temperature.", "known_errors": "Against 10 measured activation energies of H₂'s reaction with dangling bonds and of the H's loss, with zero-point terms, HSE06 was 0.35 eV off on average (16% of their size). That missed our marks, but beat predicting no change between like cases. The others' mean misses were: HISS 0.36 eV (17%), r²SCAN 0.39 eV (18%). At the Si and Ge of a channel, its barriers counted from H₂ in the gas were on average 0.33 eV too low (21%), and its energies to free an H atom 0.48 eV too high (18%). Some of the measured barriers count from H₂ dissolved in the oxide, which could move that first error by 0.1 eV (6%) either way. Those are all in Si, SiGe, SiC or SiO₂, and no other material's, passivant's or step's energy was checked. r²SCAN's anharmonic X–H stretches were on average 2.6% from 12 measured ones, some of them on free surfaces. That failed our check, as it did no better between like cases than predicting no change. Against 10 measured levels of dangling bonds at Si and SiC under SiO₂, HSE06 was 0.58 eV off on average (28% of the gap). That failed our check, as it did no better between like cases than predicting no change. On Si its +1/0 levels were on average 0.31 eV too low (28%), and its 0/−1 levels 0.13 eV too high (12%). On SiC those of a C adatom over a second-layer C, which may not be the measured centre, were 2.01 eV too high (62%). Against 46 measured levels of main-group defects in bulk crystals, placed in the middle of such stacks' channels, HSE06 gave a value for 43, and was 0.13 eV off on average (7% of the gap). That missed our marks, but beat predicting no change between like cases. Against 24 measured levels of transition metals placed likewise, HSE06 was 0.18 eV off on average (13% of the gap). That passed our check. Against 9 measured levels in insulators, which are less surely assigned, HSE06 gave a value for 7, and was 0.54 eV off on average (8% of the insulator's calculated gap), mostly too low. That missed our marks, but beat predicting no change between like cases. Against 36 measured valence offsets at insulators, HSE06 was 0.73 eV off on average (36% of their size), mostly too low. That missed our marks, but beat predicting no change between like cases. HSE06's isotropic hyperfine couplings were a median of 22% from 9 measured ones. That missed our marks, but beat predicting no change between like cases. A 4×4 k-mesh moved r²SCAN's formation energies of seven defects by up to 0.03 eV (about 1%) in a stack on Si that is 12 Å wide, and a Si vacancy's by 0.18 eV (about 5%) in one of 11 Å. The search for forms had one round unless the method says two, and it can miss a lower one, above all in a glass. After one round, a harder search put some charge over 0.1 eV lower in r²SCAN in 18 of 70 random defects, by 0.55 eV on average (19% of those formation energies) and up to 1.3. After two, a third round did so in 8 of 50 others, by 0.47 eV on average (23% of those formation energies) and up to 1.0. A state with fewer than two unpaired electrons had our DFT code's light search for lower electronic states, and its standard one lowered none of 180 such states. In 139 defects, VASP's r²SCAN levels on the same structures differed by 0.02 eV on average (0.8% of the first layer's HSE06 gap). In 73 cases drawn at random, a wider search from another seed found a passivated form over 0.1 eV lower in r²SCAN for 21, by up to 3.44 eV (74% of its binding energy). In 69 cases, VASP's r²SCAN binding energy on the same structures differed by 0.03 eV on average (0.5%).", "notes": ["Bare: The defect may have further levels in its own layer's wider gap, since a charge whose orbital lies in the bands of Si can't be kept on it here.", "Bare: At a level outside the gap of Si, one of the two charges would in time give its carrier to those bands. It stays at the defect here, since this thin cell's gap is wider or its own atoms hold it.", "With the passivant: None of the other charges that were tried gave HSE06 a deep level in that range. This cell can't show a shallow level.", "With the passivant: The defect may have further levels in its own layer's wider gap, since a charge whose orbital lies in the bands of Si can't be kept on it here."], "conventions": "Edges, levels and orbitals count from each functional's own valence edge of Si, where that layer comes nearest to the bare defect. A built-in field makes that edge vary with depth, which moves any energy that changes the charge. A binding energy is what it takes to remove the passivant, and a reaction energy is negative where passivation gives energy off. A solid element has its r²SCAN structure, a dense k-mesh, and no spin unless it's Cr, Mn, Fe, Co or Ni. A hybrid's energy for a metal is a doubtful zero, as the program often warned there of an unstable state, and its search lowered Co and Ni by 0.1 to 0.3 eV an atom. An energy at an edge or at mid-gap has the Fermi level there in Si, and each defect in its lowest held charge. Atoms keep their numbers in the clean stack, added ones follow those, and z runs across the layers. Each near atom is at its periodic image nearest the defect, so a bond may cross the cell's edge. An IAO charge is an atom's charge in our DFT code's intrinsic atomic orbitals.", "band_edges_eV": {"HSE06": {"Si": {"valence": 0.0, "conduction": 1.13}, "amorphous Si₄O₅N₂": {"valence": -2.43, "conduction": 3.57}}, "HISS": {"Si": {"valence": 0.0, "conduction": 1.41}, "amorphous Si₄O₅N₂": {"valence": -2.76, "conduction": 4.1}}, "TASK": {"Si": {"valence": 0.0, "conduction": 1.0}, "amorphous Si₄O₅N₂": {"valence": -2.32, "conduction": 4.3}}, "r²SCAN": {"Si": {"valence": 0.0, "conduction": 0.76}, "amorphous Si₄O₅N₂": {"valence": -2.04, "conduction": 3.0}}, "G₀W₀ from HSE06, in the bulk crystal, on HSE06's scale, with no like correction to the defect's levels": {"known_error": "G₀W₀'s edges aren't shown to be better than the hybrids'. It has no vertex terms or vibrations, its gap of Si is 1.41 eV, or 26% over the 1.12 measured at room temperature, and a start from r²SCAN made seven crystals' gaps 6 to 15% narrower.", "Si": {"valence": -0.55, "conduction": 0.86}}}, "reaction_energy_at_mid-gap_eV": {"exchanging atoms with fcc Al and Si": {"HSE06": -1.49, "HISS": -1.55, "r²SCAN": -1.7}}, "effect on the gap of Si": {"bare, it has the charge +1 across the gap, as a fixed charge or an ionised donor; with the passivant, it is neutral across the gap": ["HSE06"], "bare, it has a deep level in the gap; with the passivant, it is neutral across the gap": ["HISS", "r²SCAN"]}, "lowest_held_charges_as_the_Fermi_level_rises_through_that_gap": {"bare": {"HSE06": ["+1"], "HISS": ["+1", "0"], "TASK": ["+1", "0"], "r²SCAN": ["+1", "0"]}, "passivated": {"HSE06": ["0"], "HISS": ["0"], "r²SCAN": ["0"]}}, "charge_transition_levels_eV": {"bare": {"+1/0": {"HSE06": 1.13, "HISS": 1.29, "TASK": 0.68, "r²SCAN": 0.69}, "0/−1": {"HSE06": 1.59, "HISS": 1.98, "TASK": 1.59, "r²SCAN": 1.36}}, "passivated": "No deep level was found."}, "agreement_of_the_functionals": {"all_give_the_reaction_with_the_elements_one_sign": true, "all_give_one_effect_on_the_gap": false}, "bare_at_mid-gap_in_HSE06": [{"charge": "+1", "net_spin_moment_mu_B": 0, "atoms": [{"atom": "Si149", "bonds_angstrom": {"O197": 1.597, "N126": 1.69, "N128": 1.751, "N131": 1.891}, "bond_angles_degrees": [86.8, 87.5, 114.0, 119.5, 120.1, 120.6], "iao_charge": 1.62, "iao_charge_in_the_clean_stack": 1.38}], "new_bonds_angstrom": {"N131–Si149": 1.89}, "largest_move_of_a_host_atom_angstrom": {"within 5 Å": 0.8, "beyond": 0.16}, "included_correction_for_periodic_images_eV": 0.1}], "passivated_in_HSE06": [{"charge": "0", "net_spin_moment_mu_B": 0, "atoms": [{"atom": "Al237", "bonds_angstrom": {"O197": 1.707, "N126": 1.803, "N128": 1.873, "N131": 2.163}, "bond_angles_degrees": [80.2, 80.3, 113.4, 117.9, 121.6, 127.0], "iao_charge": 1.28}], "new_bonds_angstrom": {"N126–Al237": 1.8, "N128–Al237": 1.87, "N131–Al237": 2.16, "O197–Al237": 1.71}, "largest_move_of_a_host_atom_angstrom": {"within 5 Å": 0.33, "beyond": 0.08}, "included_correction_for_periodic_images_eV": 0.0, "near_atoms_angstrom": {"Al237": [0.0, 0.0, 0.0], "O197": [-1.44, -0.12, -0.9], "N126": [0.32, 1.66, 0.63], "N128": [1.01, -1.41, 0.7], "N131": [1.9, 0.4, -0.95], "Si178": [2.2, -1.26, -0.46], "Si165": [1.88, 1.83, 0.03], "Si111": [-1.87, -0.36, -2.46], "O196": [0.5, -0.46, 3.06], "Si179": [1.48, -1.53, 2.31], "Si175": [-0.52, 2.64, 1.69], "N136": [1.79, -1.79, -2.01], "Si116": [1.85, -0.13, -2.65], "O215": [-2.12, 2.58, 1.41], "O203": [2.94, 1.82, 1.3], "O205": [-1.51, -3.2, -1.09], "O187": [2.14, 3.01, -1.03]}}], "charges_tried_and_not_held_with_the_passivant": {"HSE06": {"−1": "an electron lay in the stack's own empty states, wholly or in part"}, "r²SCAN": {"−1": "an electron lay in the stack's own empty states, wholly or in part"}}, "run_times": ["r²SCAN relaxation in our DFT code, 6 runs (235 to 236 atoms): 57 to 162 s each on 16 vCPUs (AMD EPYC).", "search of the defect's forms with the learned potential PET-MAD, 2 runs (235 atoms): 178 to 239 s each on 16 vCPUs (AMD EPYC, Intel Xeon).", "r²SCAN single point with a search for lower states in our DFT code, 4 runs (235 to 236 atoms): 83 to 105 s each on 16 vCPUs (AMD EPYC).", "r²SCAN rough single points on the proposed forms in our DFT code, 3 runs (235 atoms): 86 to 210 s each on 16 vCPUs (AMD EPYC, Intel Xeon).", "HSE06 relaxation in our DFT code, 3 runs (235 to 236 atoms): 187 to 463 s each on 16 vCPUs (AMD EPYC).", "HSE06 single point with a search for lower states in our DFT code, 4 runs (235 to 236 atoms): 28 to 40 s each on one H200.", "HSE06 relaxation in our DFT code (235 atoms): 16 s on one H200.", "HISS single point with a search for lower states in our DFT code, 4 runs (235 to 236 atoms): 48 to 57 s each on one H200.", "TASK single point with a search for lower states in our DFT code, 4 runs (235 to 236 atoms): 86 to 137 s each on 16 vCPUs (AMD EPYC).", "r²SCAN relaxation in our DFT code, 5 runs (235 atoms): 11 to 19 s each on one H100.", "r²SCAN single point with a search for lower states in our DFT code (235 atoms): 19 s on one H100.", "HSE06 relaxation in our DFT code, 2 runs (235 atoms): 15 to 26 s each on one H100.", "HSE06 single point with a search for lower states in our DFT code (235 atoms): 34 s on one H100.", "HISS single point with a search for lower states in our DFT code (235 atoms): 57 s on one H100."]}